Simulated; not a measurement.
{"formula": "Cs5BiMo4O16", "space_group": "C2/c", "property": "point defect", "of": {"defect": "O vacancy", "site": ["O", "8f", 0.0027, 0.0753, 0.5799]}, "method": {"name": "DD-RSH-CAM supercell at one k-point, with the atoms held where r²SCAN left them after a search in PBEsol, and corrected for its size", "program": "VASP 6.6.1, with our DFT code for the band gap and the permittivities, and pydefect 0.10.1 for the correction", "known_error": "Seven anion vacancies' levels were 0.2 eV from measured ones on average."}, "notes": ["The remaining notes are on the crystal's structure and ground state.", "With spin–orbit coupling a gap in r²SCAN is usually too narrow, so it needn't be nearer the real one than the gap without."], "caution": "Some of these results are doubtful; see the notes after them.", "structure": {"cell": {"a": 8.393, "b": 25.449, "c": 10.475, "beta": 109.98}, "sites": [["Cs", "4e", 0, 0.0606, 0.25], ["Cs", "8f", 0.1106, 0.4405, 0.9434], ["Cs", "8f", 0.121, 0.1879, 0.948], ["Bi", "4e", 0, 0.3043, 0.25], ["Mo", "8f", 0.2094, 0.3122, 0.6386], ["Mo", "8f", 0.2247, 0.0725, 0.6468], ["O", "8f", 0.0027, 0.0753, 0.5799], ["O", "8f", 0.0268, 0.31, 0.4829], ["O", "8f", 0.1084, 0.1792, 0.4024], ["O", "8f", 0.1918, 0.363, 0.7453], ["O", "8f", 0.1893, 0.3658, 0.2648], ["O", "8f", 0.1996, 0.4388, 0.4862], ["O", "8f", 0.2119, 0.4809, 0.2419], ["O", "8f", 0.2284, 0.2511, 0.727]], "relaxed_in": "r²SCAN", "starting_structure": "a calculated one from the Materials Project"}, "values": {"host_band_gap_eV": 6.64, "stable_charges": [2, 1, 0], "further_charges_may_be_stable": true, "transition_levels": [{"charges": "+2/+1", "above_valence_band_eV": 3.86, "below_conduction_band_eV": 2.77}, {"charges": "+1/0", "above_valence_band_eV": 5.1, "below_conduction_band_eV": 1.54}]}, "ground_state": {"method": "r²SCAN", "program": "our DFT code", "energy_above_hull_meV_per_atom": 0, "magnetic_order": "none"}, "notes_on_the_results": {"notes": ["Charges from +2 to 0 were calculated, in a supercell of 104 atoms whose images lie 11.0 Å apart. There, at one mean-value k-point, away from Γ, VASP relaxed nine defect structures with PBEsol, and then, with r²SCAN, the best at each charge that the defect held. A relaxation stops, often at its first step in the second functional, once it is predicted to gain under 4 meV more in the first or 8 meV in the second, and that gain is counted. One that runs out of steps may have up to 50 meV left. The size correction (after Kumagai and Oba) uses a static permittivity of 7.6 to 14.1 by axis. Of three sites it is on the one that is lowest at a charge of +2, by 0.07 and 0.21 eV in PBEsol. Its other charges were started only there, and on another site its levels may differ. Of the eight sites that O has, only three were calculated.", "VASP then ran DD-RSH-CAM on three of the defect's structures and on the perfect cell, with the atoms held. Those are the states that were stable in r²SCAN or might become so, and the hybrid hasn't tested any other charge. The valence-band top is the perfect cell's highest level, moved by r²SCAN's step from its k-point to the true top, and the gap of 6.6 eV is DD-RSH-CAM's by our DFT code. These values leave out spin–orbit coupling, which narrows the ground state's gap by 0.45 eV. DD-RSH-CAM's share of exact exchange falls from 100% at short range to 32% at long range, which is the inverse of the crystal's electronic permittivity, and is half way between at 0.4 Å. Where a band edge is made of d levels whose shell isn't full, DD-RSH-CAM's gap can be far too wide: by 1 to 3 eV in the monoxides from MnO to NiO (Liu et al., 2020, J. Phys.: Condens. Matter 32, 015502). In our tests it is 0.7 eV too wide in TiO₂, whose shell is empty, and in LiCoO₂, whose cobalt has no moment, it is 6.5 eV where HSE06 gives 4.2.", "As the Fermi level rises through the gap, the defect's charge goes from +2 to +1, then 0. (+2/+1) lies 3.86 eV above the valence-band top and 2.77 eV below the conduction-band bottom. (+1/0) lies 5.10 eV above the valence-band top and 1.54 eV below the conduction-band bottom. No negative state was found to be stable in the gap.", "Counting from the valence-band top, the study from r²SCAN's energies, in HSE06's gap of 4.9 eV, has (+2/+1) at 3.03 eV; (+1/0) at 3.48 eV. That puts (+2/+1) 1.84 eV and (+1/0) 1.39 eV below HSE06's conduction-band bottom.", "At a charge of +2, one O atom nearby moves 2.8 Å, into the empty site (so that the vacancy is then on that atom's site), and then has 1 Mo at 1.72 Å. At a charge of +1, with one unpaired electron and 84% of the atoms' spin on one Mo, one O atom nearby moves 2.9 Å, into the empty site (so that the vacancy is then on that atom's site), and then has 1 Mo at 1.74 Å. At a charge of 0, one O atom nearby moves 3.1 Å, into the empty site (so that the vacancy is then on that atom's site), and then has 1 Mo at 1.75 Å.", "At a charge of +1, DD-RSH-CAM leaves a force of 2.9 eV/Å, net of any in the perfect cell, on an atom, so that state might gain up to some tenths of an eV by relaxing.", "No run was made at a negative charge, since the search stops where PBEsol shows no level of the defect's own for more electrons, so such a state isn't ruled out.", "At a charge of +2, +1 and 0 the vacancy has moved from the site that is named to a neighbouring one, which may be of another kind. Only the nearest neighbours are listed, so longer bonds may be left out.", "The remaining notes are on the crystal's structure and ground state.", "The ground state's band edges weren't searched for again with spin–orbit coupling, so its gap with that may be too wide.", "Without spin–orbit coupling, a wide gap in r²SCAN of an oxide of Bi is typically within about 10% of the measured edge of absorption."]}, "run_times": {"this_property": ["Our DFT code, r²SCAN DFPT permittivity and Born charges with their ground state (52 atoms, 10 k-points, further k-points of its own for the field's response): 2.2 min on 16 vCPUs (Intel Xeon).", "Our DFT code, RPA@r²SCAN dielectric matrix at one q-point with its ground state (52 atoms, 1 k-point, 4,386 empty bands, 100 eV screening cutoff): 9.1 min on 16 vCPUs (Intel Xeon).", "Our DFT code, DD-RSH-CAM single point (52 atoms, 6 k-points): 6.8 min on 32 vCPUs (Intel Xeon).", "Our DFT code, DD-RSH-CAM's screened stand-in single point with band energies (52 atoms, 6 k-points, bands at 1 k-point): 6.4 min on 32 vCPUs (Intel Xeon).", "Our DFT code, r²SCAN single point (52 atoms, 10 k-points): 12 s on 16 vCPUs (AMD EPYC).", "Our DFT code, HSE06 single point with band energies (52 atoms, 6 k-points, bands at 1 k-point): 6.3 min on 32 vCPUs (Intel Xeon).", "Our DFT code, r²SCAN single point with band energies (52 atoms, 20 k-points, bands at 4 k-points): 53 s on 16 vCPUs (Intel Xeon).", "Our DFT code, r²SCAN DFPT Γ-point phonons, permittivity and Born charges with their ground state (52 atoms, 10 k-points, further k-points of its own for the field's response): 4.5 min on 16 vCPUs (AMD EPYC).", "pydefect, finite-size charge corrections, 11 runs: 2 to 3 s each on 4 vCPUs, summing to 27 s.", "Its runs, timed or not, include those on the perfect crystal, and the semilocal search for the defect's structures."]}}